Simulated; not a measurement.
{"what": "The passage of one Sn atom through graphene with a trivacancy.", "series": ["Metals through graphene with a trivacancy (the metal changes)", "Sn through openings in graphene (the opening changes)"], "method": "Plane-wave PAW DFT in our DFT code, with a smooth cutoff about 390 eV, Gaussian smearing of 0.05 eV, a dipole correction and a search for lower electronic states at each minimum and top. Structures, and every value that names no other method, are from r²SCAN+rVV10 on a shifted 2×2 k-mesh, at its own lattice constant. The values of HSE06+rVV10, rev-vdW-DF2, RPBE are single points at those structures, and not their own minima or saddles. HSE06's rVV10 has our DFT code's own fitted damping. RPBE has no dispersion. Each value under energies includes the change that r²SCAN+rVV10 gave on a shifted 4×4 k-mesh. The periodic cell is neutral, with one guest, and the sheet free-standing, with no substrate, metal film or field. Energies are static, with no zero-point or thermal terms, and with collinear spin and no spin–orbit coupling.", "search": "The learned potential PET-MAD-S 1.6 proposed the structures: it dropped the atom on up to ten spots of each face (or of one, where they're alike) and put it at 16 random places in the sheet, all within 2.9 Å of the defect's middle, and relaxed 4 ways through, of which 1 had its minima relaxed in DFT. The minima and tops given here were then relaxed in r²SCAN+rVV10, with every atom free and the cell fixed, the tops by a climbing elastic band. The atom was also dropped into the widest channel in r²SCAN+rVV10 itself. The path is the lowest over all those hops, which may be joined through copies by symmetry. Hops that looked far lower than the highest weren't climbed. No path was tried on which the atom stays behind in place of one of the sheet's, so a lower route may exist.", "lab_check": "The barriers are unchecked, as we found no measured one for a metal's passage through a known opening. Against related measurements, mostly on supported sheets or bulk crystals, r²SCAN+rVV10 missed two of our marks. Taking a top under the free atom's energy plus 0.3 eV as passable, it gave 4 of 5 reported outcomes (3 of them inferred with DFT's help), but not the only one that was blocked, Au at bilayer silica. For K on graphene it gave a binding 46% (0.46 eV) stronger, and a height just over 7% lower, than those on graphite, against marks of 25% and 7%. It met our marks on 6 bond lengths in graphene's holes (1.2% off on average; 4 are EXAFS fits of N-doped carbon powders) and on adatoms' sites and magnetism (5 of 6 right, but not Co's site).", "known_errors": "The search can miss a lower path or minimum. A second one, with other random starts and twice the effort, moved 5 of 58 random cases' barriers by over 0.1 eV: one down by 0.4 eV (53%), and four up by 8 to 14%. Another learned potential led DFT to a barrier over 0.1 eV lower in 2 of 27 (by 4 to 5%), and to such a deeper minimum in 1 of 28 (by 7% of its binding). Cells about twice as large moved 10 barriers by 0.05 eV on average (1.5% of their mean, but 45% of the smallest), and their binding energies by up to 7%, though the cases that depend most on the k-mesh weren't among them. In 4 cases VASP, on the same structures, differed by up to 0.02 eV in the barrier (at most 8%) and up to 0.13 eV in the binding energy (29% of that one).", "definitions": "A minimum counts if the guest has pulled none of the sheet's atoms from its place and lies within 3.7 Å of the defect's axis, or else only where no other was found. A landing is the lowest such one that an atom dropped from that side relaxed into, which can lie within the sheet, or at which the proposed paths stopped at over 0.5 Å from the middle on that side, if the way from there has the same top. A barrier is the path's top over that landing, so it leaves out the energy to get away again afterwards. The binding energy is the free atom's and the empty sheet's, less that of the deepest minimum that counts, which needn't lie on the path. A height is over the sheet's middle plane, as that lies about the atom. The solid metal is β-Sn.", "empty_sheet": {"cell": "C69", "unstrained_lattice_constant_A": 2.455, "faces_are_alike": true, "widest_straight_channel_radius_to_the_nuclei_A": 1.91, "buckling_A": 0.0, "cell_moment_muB": {"r²SCAN+rVV10": 1.0, "HSE06+rVV10": 1.0, "rev-vdW-DF2": 1.0, "RPBE": 1.0}, "about_the_moments": "On the finer k-mesh r²SCAN+rVV10 gives the cell 0.5 μB, so these moments, and the splitting of any levels, come partly from the coarser one.", "work_function_of_the_upper_face_eV": 4.8, "about": "This is the lowest form that was found from starts near the plain cut. One whose atoms have hopped to other sites could be lower.", "largest_move_as_the_opening_relaxed_A": 0.47}, "free_atom_moment_muB": {"r²SCAN+rVV10": 2.0, "HSE06+rVV10": 2.0, "rev-vdW-DF2": 2.0, "RPBE": 2.0}, "outcome": "In r²SCAN+rVV10 the opening holds the atom 4.2 eV more tightly than the perfect sheet does, so getting away costs more than passing.", "energies": {"barrier_from_above_eV": {"r²SCAN+rVV10": 0.75, "HSE06+rVV10": 0.61, "rev-vdW-DF2": 1.0, "RPBE": 1.14}, "binding_energy_eV": {"r²SCAN+rVV10": 4.62, "HSE06+rVV10": 4.75, "rev-vdW-DF2": 4.45, "RPBE": 3.52}, "top_over_the_free_atom_eV": {"r²SCAN+rVV10": -3.86, "HSE06+rVV10": -4.14, "rev-vdW-DF2": -3.45, "RPBE": -2.38}, "deepest_minimum_over_the_solid_metal_eV": {"r²SCAN+rVV10": -1.23}, "top_over_the_solid_metal_eV": {"r²SCAN+rVV10": -0.47}, "deepest_minimum_over_an_adatom_on_the_perfect_sheet_eV": {"r²SCAN+rVV10": -4.15, "HSE06+rVV10": -4.3, "rev-vdW-DF2": -3.98, "RPBE": -3.55}, "top_over_an_adatom_on_the_perfect_sheet_eV": {"r²SCAN+rVV10": -3.4, "HSE06+rVV10": -3.69, "rev-vdW-DF2": -2.98, "RPBE": -2.41}}, "agreement": {"barrier_from_above": "The 4 functionals span 0.53 eV (71% of r²SCAN+rVV10's value), and agree on the sign.", "binding_energy": "The 4 functionals span 1.23 eV (27% of r²SCAN+rVV10's value), and agree on the sign.", "top_over_the_free_atom": "The 4 functionals span 1.76 eV (46% of r²SCAN+rVV10's value), and agree on the sign."}, "rates": {"about": "log₁₀ of the passages a second of an atom at the upper landing, by Arrhenius's law with an assumed, and not calculated, attempt frequency of 10¹³ per second. It leaves out getting away on the far side, and the atom's leaving by easier ways.", "at_100_C": {"r²SCAN+rVV10": 2.9, "HSE06+rVV10": 4.8, "rev-vdW-DF2": -0.5, "RPBE": -2.4, "spread_in_decades": 7.2}, "at_400_C": {"r²SCAN+rVV10": 7.4, "HSE06+rVV10": 8.4, "rev-vdW-DF2": 5.5, "RPBE": 4.5, "spread_in_decades": 4.0}}, "landing_from_above": {"height_A": 1.28, "nearest_neighbours_A": {"C": [2.12, 2.15, 2.21]}, "guest_hirshfeld_moment_muB": 0.0, "guest_bader_charge_e": 1.03, "sheet_bonds_opened": ["C–C from 1.84 to 2.73 Å"], "largest_move_of_a_sheet_atom_A": 0.85, "cell_moment_muB": {"r²SCAN+rVV10": 0.0, "HSE06+rVV10": 0.0, "rev-vdW-DF2": 0.0, "RPBE": 0.0}, "work_function_of_the_upper_face_eV": 4.68}, "top_of_the_path": {"height_A": -0.01, "nearest_neighbours_A": {"C": [2.03, 2.14, 2.14]}, "guest_hirshfeld_moment_muB": 0.0, "guest_bader_charge_e": 1.62, "sheet_bonds_opened": ["C–C from 1.81 to 2.74 Å", "C–C from 1.84 to 2.73 Å"], "largest_move_of_a_sheet_atom_A": 0.64, "cell_moment_muB": {"r²SCAN+rVV10": 0.0, "HSE06+rVV10": 0.0, "rev-vdW-DF2": 0.0, "RPBE": 0.0}, "work_function_of_the_upper_face_eV": 4.43, "energy_of_bending_the_sheet_alone_eV": 3.48}, "path": {"about": "From above to below, in r²SCAN+rVV10, without the finer mesh. Energies count from the landing from above, and the images' include the smearing's entropy.", "steps": [{"minimum_eV": 0.0, "height_A": 1.28, "nearest_neighbours_A": {"C": [2.12, 2.15, 2.21]}}, {"hop": "climbed", "top_eV": 0.74, "images_height_A": [1.28, 0.24, -0.01, 0.03, 0.08, -0.57, -1.28], "images_eV": [0.0, 0.44, 0.74, 0.35, 0.38, 0.57, 0.0], "images_cell_moment_muB": [0.0, 2.0, 0.0, 2.0, 2.0, 0.0, 0.0], "its_dips_relaxed": [{"minimum_eV": 0.35, "height_A": 0.02, "nearest_neighbours_A": {"C": [2.06, 2.08, 2.22, 2.27]}}]}, {"minimum_eV": 0.0, "height_A": -1.28, "nearest_neighbours_A": {"C": [2.12, 2.15, 2.21]}}], "crosses_this_far_from_the_axis_A": 0.3}, "structures": {"about": "Cartesian positions in Å, from r²SCAN+rVV10, of the guest and of 24 of the sheet's atoms about its way.", "cell": [[14.728, 0.0, 0.0], [-7.364, 12.755, 0.0], [0.0, 0.0, 14.0]], "empty": ["C -1.23 2.19 0.00", "C 0.00 1.60 0.00", "C -1.24 3.63 0.00", "C 2.44 -4.03 0.00", "C 1.39 -1.63 0.00", "C 2.46 -2.60 0.00", "C 2.37 -0.11 0.00", "C 3.69 -0.62 0.00", "C 1.23 2.19 0.00", "C 2.40 1.37 0.00", "C 0.00 4.33 0.00", "C 1.24 3.63 0.00", "C 3.74 -2.02 0.00", "C 3.64 2.16 0.00", "C -3.69 -0.61 0.00", "C -2.44 -4.03 0.00", "C -3.74 -2.02 0.00", "C -2.46 -2.60 0.00", "C -2.38 -0.10 0.00", "C -3.65 2.17 0.00", "C -2.40 1.37 0.00", "C 0.00 -3.87 0.00", "C -1.38 -1.64 0.00", "C 0.00 -2.23 0.00"], "landing_from_above": ["Sn -0.70 -0.27 1.54", "C -1.29 2.32 0.35", "C -0.10 1.57 0.47", "C -1.26 3.71 0.11", "C 2.48 -4.11 -0.26", "C 1.39 -1.89 -0.10", "C 2.52 -2.69 -0.21", "C 2.40 -0.07 -0.01", "C 3.68 -0.63 -0.09", "C 1.13 2.18 0.22", "C 2.34 1.38 0.08", "C -0.01 4.38 0.06", "C 1.19 3.62 0.08", "C 3.77 -2.03 -0.17", "C 3.60 2.16 0.00", "C -3.71 -0.50 0.46", "C -2.41 -4.07 0.05", "C -3.63 -1.94 0.36", "C -2.36 -2.64 0.25", "C -2.58 0.29 0.74", "C -3.75 2.32 0.12", "C -2.56 1.64 0.41", "C 0.06 -4.05 -0.18", "C -1.10 -1.97 0.29", "C 0.12 -2.60 -0.04"], "top_of_the_path": ["Sn 0.01 -0.34 -0.01", "C -1.22 2.33 0.14", "C 0.00 1.70 0.00", "C -1.23 3.74 0.09", "C 2.44 -4.13 0.18", "C 1.15 -2.12 0.34", "C 2.41 -2.70 0.24", "C 2.42 0.19 -0.42", "C 3.61 -0.55 -0.17", "C 1.22 2.33 -0.14", "C 2.45 1.57 -0.24", "C 0.00 4.44 0.00", "C 1.23 3.74 -0.09", "C 3.64 -1.97 0.07", "C 3.68 2.27 -0.14", "C -3.61 -0.55 0.16", "C -2.44 -4.13 -0.17", "C -3.64 -1.97 -0.07", "C -2.41 -2.70 -0.24", "C -2.42 0.19 0.41", "C -3.68 2.27 0.14", "C -2.45 1.57 0.24", "C 0.00 -4.24 0.00", "C -1.15 -2.11 -0.33", "C 0.00 -2.86 0.00"]}, "run_times": ["relaxation with r²SCAN+rVV10 in our DFT code (2 atoms): 4 s on 8 vCPUs (AMD EPYC).", "starting structures, relaxed by the learned potential PET-MAD-S 1.6 (69 atoms): 50 s on 4 vCPUs (AMD EPYC).", "r²SCAN+rVV10 relaxations in our DFT code, with searches for lower electronic states, 25 runs (69 to 70 atoms): 84 to 449 s each on 16 vCPUs (AMD EPYC, Intel Xeon, Intel Xeon 6975P-C).", "a search for resting places and paths, by the learned potential PET-MAD-S 1.6 (70 atoms): 342 s on 8 vCPUs (AMD EPYC).", "r²SCAN+rVV10 climbing elastic band in our DFT code, with a search for lower electronic states at its top, 3 runs (70 atoms): 200 to 2,495 s each on 16 vCPUs (AMD EPYC).", "single points in our DFT code, with searches for lower electronic states, by r²SCAN+rVV10, rev-vdW-DF2, RPBE, 4 runs (1 to 70 atoms): 168 to 1,010 s each on 16 vCPUs (AMD EPYC, Intel Xeon, Intel Xeon 6975P-C).", "HSE06+rVV10 single point in our DFT code, started from r²SCAN+rVV10's, with searches for lower electronic states, 3 runs (1 to 70 atoms): 22 to 29 s each on one H100.", "single points in our DFT code, with searches for lower electronic states, by r²SCAN+rVV10 (69 atoms): 541 s on 16 vCPUs (Intel Xeon).", "HSE06+rVV10 single point in our DFT code, started from r²SCAN+rVV10's, with searches for lower electronic states (69 atoms): 24 s on one H200.", "r²SCAN+rVV10 relaxation of the solid metal in our DFT code (2 atoms): 16 s on 8 vCPUs (AMD EPYC)."]}